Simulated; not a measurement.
{"formula": "CsAlH4", "space_group": "Pnma", "property": "effective masses", "method": {"name": "r²SCAN without spin–orbit coupling or phonons, as the bare bands' conductivity masses, averaged over each edge's carriers at 300 K", "program": "The DFT code and BoltzTraP2 26.3.1", "known_error": "We have no test on bands as narrow as its holes', whose masses depend strongly on the functional, and whose real carriers often hop as small polarons, while in our tests the electrons' masses of 12 semiconductors were 8% off HSE06's."}, "notes": ["A carrier's mass is the harmonic mean over directions.", "The distance to the next band is the least at one k-point, among the states within 0.1 eV of the edge.", "Coordinates of k are in the reciprocal axes of the conventional cell.", "The remaining notes are on the crystal's structure and ground state.", "The gap in r²SCAN is typically 20 to 30% too narrow, by our tests."], "values": {"electron_mass_mₑ": 1.1, "electron_masses_by_direction_mₑ": {"along b": 1.0, "along a": 1.2, "along c": 1.2}, "electron_density_of_states_mass_mₑ": 2.4, "effective_density_of_conduction_states_at_300_K_per_cm3": 9.1e+19, "conduction_bottom_at": "near k = (0, 0, 0.42)", "distance_to_the_next_conduction_band_eV": 0.0, "hole_mass_mₑ": 5.3, "hole_masses_by_direction_mₑ": {"along b": 3.5, "along c": 6.5, "along a": 8.1}, "hole_density_of_states_mass_mₑ": 12, "effective_density_of_valence_states_at_300_K_per_cm3": 1.1e+21, "valence_top_at": "near k = (0, 0.25, 0.31)", "distance_to_the_next_valence_band_eV": 0.0}, "structure": {"cell": {"a": 9.949, "b": 6.029, "c": 7.882}, "sites": [["Cs", "4c", 0.1809, 0.25, 0.1621], ["Al", "4c", 0.065, 0.25, 0.6847], ["H", "4c", 0.1902, 0.25, 0.5521], ["H", "4c", 0.4194, 0.25, 0.9088], ["H", "8d", 0.0785, 0.0324, 0.8064]], "relaxed_in": "r²SCAN", "starting_structure": "a calculated one from the Materials Cloud three-dimensional crystals database, as copied in the data set Massive Atomic Diversity"}, "ground_state": {"method": "r²SCAN", "program": "dft", "energy_above_hull_meV_per_atom": 0, "magnetic_order": "none"}, "run_times": {"this_property": ["r²SCAN single point with band energies, 6 runs (24 atoms, 24 k-points): from 7 s (bands at 30 k-points) to 23 s (bands at 320 k-points) on 16 vCPUs (AMD EPYC), summing to 89 s.", "r²SCAN single point with band energies (24 atoms, 24 k-points, bands at 2 k-points): 11 s on 4 vCPUs (AMD EPYC).", "BoltzTraP2, band interpolation and Boltzmann transport (24 atoms, 14 bands, 679 irreducible k-points): 19 s on 4 vCPUs (AMD EPYC).", "Together these used 26 vCPU-minutes."]}}